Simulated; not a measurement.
{"formula": "NiNp3O10", "space_group": "P-1", "property": "magnetic ground state among collinear orders", "method": {"name": "r²SCAN+U (U = 2.4 eV on Ni and 1 eV on Np)", "program": "dft", "known_error": "On oxides and halides with a U in our tests, it told rightly whether a magnet has a net moment or is an antiferromagnet in 158 of 184, missed measured ordered moments by 0.3 μB on average, and gave an order to 10 of 11 that really have none."}, "notes": ["The moments are spins alone, and a site's is that within a sphere whose radius is about 0.4 of its atom's shortest bond.", "A label such as Np1 counts that element's sites, in the structure's order.", "The values with spin–orbit coupling rest on a further run, with no atom moved and the spins started along c. All the others leave it out. A small change in an actinide's spin doesn't show that the coupling matters little.", "The moments on neptunium are the spins alone, without the orbital moment, which opposes the spin and is usually as large or larger. The real moments on neptunium, and their order, may be quite different, or they may vanish.", "In our tests on oxides, the gap in r²SCAN with a U missed measured ones by 0.5 eV on average, and was about as often too wide as too narrow.", "With spin–orbit coupling a gap in r²SCAN+U is usually too narrow, so it needn't be nearer the real one than the gap without."], "caution": "Some of these results are doubtful; see the notes after them.", "values": {"magnetic_order": "antiferromagnetic", "kind_of_order_is_decided_in_this_method": true, "net_moment_μB_per_formula_unit": 0.0, "site_moments_μB": {"Ni": [1.66, -1.66], "Np1": [0.99, -0.99], "Np2": [0.89, -0.89], "O1": [0.03, -0.03], "O2": [0.03, -0.03], "O3": [0.03, -0.03], "O5": [0.05, -0.05]}, "with_spin_orbit": {"sizes_of_spin_moments_μB": {"Ni": 1.66, "Np": {"from": 0.82, "to": 0.93}}}, "without_it_on_the_same_k_points": {"sizes_of_spin_moments_μB": {"Ni": 1.66, "Np": 0.93}}, "list_of_orders": [{"order": "the ground state's order (spins opposed in all of the Ni–Np2 pairs at 3.52 Å, all of the Np2–Np2 pairs at 3.54 Å, all of the Np1–Np2 pairs at 3.62 Å, none of the Ni–Np1 pairs at 3.76 Å, none of the Ni–Np2 pairs at 3.91 Å and all of the Np1–Np2 pairs at 4.13 Å)", "energy_meV_per_magnetic_atom": -1.9}, {"order": "parallel spins", "energy_meV_per_magnetic_atom": 0}, {"order": "spins opposed in none of the Ni–Np2 pairs at 3.52 Å, all of the Np2–Np2 pairs at 3.54 Å, none of the Np1–Np2 pairs at 3.62 Å, none of the Ni–Np1 pairs at 3.76 Å, all of the Ni–Np2 pairs at 3.91 Å and all of the Np1–Np2 pairs at 4.13 Å", "energy_meV_per_magnetic_atom": 1.9}, {"order": "spins opposed in none of the Ni–Np2 pairs at 3.52 Å, all of the Np2–Np2 pairs at 3.54 Å, all of the Np1–Np2 pairs at 3.62 Å, all of the Ni–Np1 pairs at 3.76 Å, all of the Ni–Np2 pairs at 3.91 Å and all of the Np1–Np2 pairs at 4.13 Å", "energy_meV_per_magnetic_atom": 22}, {"order": "Ni opposed to Np (spins opposed in all of the Ni–Np2 pairs at 3.52 Å, none of the Np2–Np2 pairs at 3.54 Å, none of the Np1–Np2 pairs at 3.62 Å, all of the Ni–Np1 pairs at 3.76 Å, all of the Ni–Np2 pairs at 3.91 Å and none of the Np1–Np2 pairs at 4.13 Å)", "energy_meV_per_magnetic_atom": 26}]}, "structure": {"cell": {"a": 5.477, "b": 5.518, "c": 7.52, "alpha": 71.12, "beta": 70.31, "gamma": 73.02}, "sites": [["Ni", "1a", 0, 0, 0], ["Np", "1b", 0, 0, 0.5], ["Np", "2i", 0.4758, 0.5468, 0.2281], ["O", "2i", 0.0804, 0.9215, 0.255], ["O", "2i", 0.2301, 0.3355, 0.3469], ["O", "2i", 0.2854, 0.243, 0.8748], ["O", "2i", 0.3088, 0.6945, 0.9617], ["O", "2i", 0.3211, 0.7174, 0.5283]], "relaxed_in": "r²SCAN+U (U = 2.4 eV on Ni and 1 eV on Np)", "starting_structure": "a guess, made by putting other elements into another crystal's structure, and relaxing or resizing it with learned potentials"}, "ground_state": {"method": "r²SCAN+U", "program": "dft", "energy_above_hull_meV_per_atom": 0}, "notes_on_the_results": {"notes": ["By their coarse meshes of k-points, the list's energies can be several meV off.", "Spins are opposed in all of the Ni–Np2 pairs at 3.52 Å and in all of the Np2–Np2 pairs at 3.54 Å. The pairs that O bridges at over 140° are Ni–O–Np at 3.76 to 3.94 Å (143 to 179°), all parallel; and Np–O–Np at 4.13 Å (168°), all opposed.", "This is the lowest state found from 20 collinear starts. The list's distances and energies, per Ni or Np atom, are from rougher runs with fewer k-points, on the structure relaxed from parallel spins. With the full k-points, and relaxed only where that promised a gain, this state lies 2.0 meV per Ni or Np atom below parallel spins. Relaxing this order promised next to no gain, so its structure is the one to which the parallel start relaxed. The list leaves out further states, from +5.4 up.", "The electrons with a U may settle in several states, and this is the lowest that a search found in this cell."]}}